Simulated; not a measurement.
{"formula": "CuPdSbS3", "space_group": "P2_12_12_1", "property": "point defect", "of": {"defect": "F on S's site", "site": ["S", "4a", 0.2203, 0.1284, 0.9134]}, "method": {"name": "r²SCAN supercell at one k-point, searched from several starting structures in PBEsol, corrected for its size, and set against HSE06's band edges", "program": "VASP 6.6.1, with our DFT code for the band edges and the permittivity, and pydefect 0.10.1 for the correction"}, "notes": ["F₂ is taken as no richer than at 1000 K and 1 bar, and all else is at 0 K.", "Only the nearest neighbours are listed, so longer bonds may be left out.", "The remaining notes are on the crystal's structure and ground state.", "r²SCAN puts Cu's and Ag's filled d levels too high, so such a compound's gap is typically 0.6 to 1.1 eV too narrow, and can close."], "structure": {"cell": {"a": 5.013, "b": 7.557, "c": 12.714}, "sites": [["Cu", "4a", 0.0266, 0.1184, 0.4361], ["Pd", "4a", 0.0059, 0.6303, 0.7508], ["Sb", "4a", 0.0417, 0.1241, 0.1278], ["S", "4a", 0.2203, 0.1284, 0.9134], ["S", "4a", 0.2284, 0.6295, 0.9161], ["S", "4a", 0.2491, 0.379, 0.7054]], "relaxed_in": "r²SCAN", "starting_structure": "a calculated one from the Open Quantum Materials Database"}, "values": {"host_band_gap_eV": 1.34, "stable_charges": [1, -1], "further_charges_may_be_stable": true, "transition_levels": [{"charges": "+1/-1", "above_valence_band_eV": 0.89, "below_conduction_band_eV": 0.46}], "formation_energy_with_fermi_level_at_valence_band_top_eV": {"+1": 0.52, "0": 1.43, "-1": 2.29}, "formation_energy_with_fermi_level_in_mid_gap_eV": 1.19, "growth_for_these_energies": {"favours_the_defect": "most", "chemical_potentials_from_elements_at_0_K_eV": {"F": -3.17, "S": -0.47}, "in_equilibrium_with": ["solid PdS from the Materials Project", "solid Cu₉Sb₄S₁₂ (structure by analogy)", "solid SbF₃ from the Materials Project", "solid Pd₈Sb₃ from the Materials Project"]}, "capture_of_a_carrier": {"charge_before": -1, "captures": "hole", "zero_phonon_line_eV": 0.86, "relaxation_energy_eV": 0.32, "mean_phonon_energy_meV": 9, "huang_rhys_factor": 36.5, "classical_barrier_to_nonradiative_capture_eV": 0.23, "emission_peak_if_radiative_eV": 0.54, "emission_width_at_300_K_eV": 0.3}}, "ground_state": {"method": "r²SCAN", "program": "our DFT code", "energy_above_hull_meV_per_atom": 0, "magnetic_order": "none"}, "notes_on_the_results": {"notes": ["Charges from +1 to −1 were calculated, in a supercell of 96 atoms whose images lie 12.6 Å apart. There, at one mean-value k-point, away from Γ, VASP relaxed 13 defect structures with PBEsol, and then, with r²SCAN, the best at each charge that the defect held. A relaxation stops, often at its first step in the second functional, once it is predicted to gain under 4 meV more in the first or 8 meV in the second, and that gain is counted. One that runs out of steps may have up to 50 meV left. The size correction (after Kumagai and Oba) uses a static permittivity of 20 to 29 by axis. Of three sites it is on the one that is lowest at a charge of +1, by 0.16 and 0.33 eV in PBEsol. Its other charges were started only there, and on another site its levels may differ.", "Aligned by the mean electrostatic potential, HSE06's valence-band top lies 0.50 eV below r²SCAN's, and its conduction-band bottom 0.15 eV above r²SCAN's, whose gap is 0.70 eV with the supercell's settings. These values leave out spin–orbit coupling, which narrows the ground state's gap by 0.03 eV. Unless it is said below, a deep level stays put while those edges move, so its depth changes by that edge's shift.", "The level (+1/−1) takes more than one electron at once, but there the charge 0 lies 0.02 eV higher, so near that a negative U isn't shown.", "At a charge of +1, it has 1 Sb at 2.07 Å and 1 Pd at 2.33 Å, where S had 1 Cu at 2.27 Å, 1 Pd at 2.38 Å and 1 Sb at 2.52 Å (of which 1 Cu is now 3.25 Å away), and lies 0.5 Å off the site, and one Cu atom has moved 0.7 Å away from the defect's site. At a charge of −1, it has 2 Sb at 2.15 to 2.22 Å, where S had 1 Cu at 2.27 Å, 1 Pd at 2.38 Å and 1 Sb at 2.52 Å (of which 1 Cu is now 3.46 Å away and 1 Pd is now 3.19 Å away), and lies 0.9 Å off the site, and one Sb atom has moved 0.9 Å towards the defect's site.", "At a charge of −1 the defect can capture a hole from the valence-band top, which frees 0.86 eV. The atoms then move, by 13.0 amu^½ Å in mass-weighted distance, and give 0.32 eV to phonons, so the emission peaks at 0.54 eV. Of that relaxation, 0.02 eV is the correction for the cell's size, mostly for the ions' polarisation beyond it. The motion and its forces are only those within the cell. By the forces that set off that motion, the phonons' mean energy is 9 meV, and so the Huang–Rhys factor is 37. That makes the band 0.13 eV wide at half its height in the cold, and 0.30 eV at 300 K. The two states' parabolas cross 0.23 eV up, which is the classical barrier to capture without light. Any error in HSE06's gap passes into these energies. This capture is at the level (0/−1), 0.86 eV above the valence-band top and 0.48 eV below the conduction-band bottom. That isn't among the levels above, since the state at a charge of 0 misses being stable by 0.02 eV where it comes nearest. In that state, with one unpaired electron and 50% of the atoms' spin on one Pd, it has 1 Sb at 2.02 Å, where S had 1 Cu at 2.27 Å, 1 Pd at 2.38 Å and 1 Sb at 2.52 Å (of which 1 Cu is now 3.29 Å away and 1 Pd is now 2.74 Å away), and lies 0.6 Å off the site. Stiff modes rule the phonons' mean energy, so the Huang–Rhys factor is a lower bound. In our tests in GaN, this method's emission peaks were 0.15 to 0.9 eV too low."], "on_the_method": {"known_error": "Twenty donors' levels were 0.15 eV from measured ones on average, but the seven deeper than 0.1 eV were 0.4 off and the worst 1.4; formation energies were 0.5 eV off for Schottky and Frenkel pairs, nearly all in halides, and a like calculation of neutral oxygen vacancies was 0.8 eV off."}}, "run_times": {"this_property": ["Our DFT code, r²SCAN single point (24 atoms, 24 k-points): 25 s on 4 vCPUs (Intel Xeon 6975P-C).", "Our DFT code, HSE06 single point with band energies (24 atoms, 54 k-points, bands at 3 k-points): 5.2 min on 32 vCPUs (Intel Xeon).", "Our DFT code, r²SCAN single point with band energies (24 atoms, 48 k-points, bands at 4 k-points): 47 s on 4 vCPUs (Intel Xeon).", "Our DFT code, r²SCAN DFPT Γ-point phonons, permittivity and Born charges with their ground state (24 atoms, 96 k-points, further k-points of its own for the field's response): 9.1 min on 16 vCPUs (Intel Xeon).", "pydefect, finite-size charge corrections, 19 runs: 2 to 3 s each on 4 vCPUs, summing to 43 s.", "Its runs, timed or not, include those on the perfect crystal, and any on an element, but not those behind its hull of competing phases."]}}